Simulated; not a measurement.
{"material": "amorphous Sr₀.₇Ti₀.₃O₁.₃ on Si", "family": "amorphous insulators on silicon, germanium and other cubic channels", "design": {"channel": "Si", "host": "Sr", "guest": "Ti", "share": 0.3, "nitrogen": 0}, "what": "one periodic stack of amorphous Sr₀.₇Ti₀.₃O₁.₃ and Si(001), with two interfaces", "formula": "Sr35Ti15O81Si88", "method": "A stack is periodic, with two abrupt interfaces on Si(001), and has no native oxide, interlayer, hydrogen or fixed charge. The insulator has just enough extra anions to take the electrons of the faces' cut bonds. The insulator was melted and quenched between the faces by the learned potential PET-MAD, with every mass set to 25 u, under restraints that keep the channel whole, its back bonds free of anions, the anions apart and the film unpolarised. Then r²SCAN relaxed it for up to about eight steps at one k-point, with the channel's inner planes held, and lined up the two sides by the potentials at their atoms. The insulator's edges are medians over 6 cells of the glass alone, which PET-MAD quenched and r²SCAN relaxed. They are from PBE0 with 1/ε∞ of exact exchange, in one snapshot of PET-MAD's zero-point and 300 K vibrations. The channel's edges are HSE06's at r²SCAN's lattice, with the valence edge raised as spin–orbit coupling raises r²SCAN's. The code is our DFT code, but for the channel's lattice and spin–orbit shift and the glass's ε∞, which are VASP's.", "check_against_measurements": {"summary": "This method failed its check, against internal photoemission from one group on 12 channels and photoemission from seven groups on silicon. Between channels, a change in the insulator's conduction edge over the channel's valence edge was 0.68 eV off (root mean square), where 0.5 was allowed and predicting no change gives 0.70. A change of insulator was 0.69 eV off for electrons, against 0.64, and 0.87 for holes, against 0.92. Without silica, both were about twice as far off as predicting no change. Against internal photoemission, the conduction edges of insulators other than silica lay 0.5 eV too low on silicon, on average, and 0.5 eV too high on germanium. Barriers for holes were 0.7 eV too high on average, and Al₂O₃'s and HfO₂'s on silicon 0.9 to 2.3 eV too high. Nine of the alloy channels weren't compared, SiGe among them. The channel's gap, which the barrier for electrons subtracts, is unchecked, as are the density, the permittivity and the bonds.", "properties": {}}, "caveats": ["The potential feels no long-range field, and it sets where the ions near the interface end up, and so the interface's dipole. Melting eight pairs again in r²SCAN moved their mean barriers by up to 0.7 eV, and the standard errors leave that out.", "A stack has a gap if r²SCAN gives it over 0.3 eV at its one k-point. The others are averaged in, and the mean is unsound if they are the majority.", "By our own rule, a cell is partly crystallised if its cations' strongest Bragg peak is over half a perfect crystal's. Glassy ones have 0.15 to 0.4 of it, and some lie between.", "The hybrid's gaps of these glasses can miss those of real films by about 2 eV either way. Silica's is 9.9 eV against a measured 8.9 (Afanas'ev and Stesmans, 2000)."], "this_stack": {"electron_barrier_ev": 1.345, "hole_barrier_ev": 2.991, "r2scan_gap_at_one_k_point_ev": 1.153}, "mean_of_all_stacks": {"electron_barrier_ev": 1.476, "hole_barrier_ev": 2.86, "percent_with_a_gap": 90.0}, "partly_crystallised": false, "strongest_bragg_peak_of_the_cations": 0.232, "mean_atom_of_the_channel_faces": {"bonds_to_insulator_anions": 2.0, "bonds_to_insulator_cations": 0.0, "bonds_along_the_face": 0.0, "share_with_under_four_bonds": 0.0}, "largest_force_left_ev_angstrom": 0.085, "quench_ps": 13.8, "structure_from_learned_potential": {"lattice_angstrom": [[10.88, 0.0, 0.0], [0.0, 10.88, 0.0], [0.0, 0.0, 34.384]], "sites_fractional": [["Si", 0.9704, 0.9761, 0.3979], ["Si", 0.2652, 0.2645, 0.3978], ["Si", 0.0158, 0.5091, 0.396], ["Si", 0.2241, 0.7252, 0.3945], ["Si", 0.5187, 0.0181, 0.3956], ["Si", 0.7177, 0.2333, 0.3963], ["Si", 0.4787, 0.4756, 0.3996], ["Si", 0.7602, 0.7654, 0.3954], ["Si", 0.1238, 0.3691, 0.3569], ["Si", 0.373, 0.1241, 0.3569], ["Si", 0.1185, 0.8745, 0.3573], ["Si", 0.3756, 0.6214, 0.358], ["Si", 0.6163, 0.3737, 0.3563], ["Si", 0.868, 0.1242, 0.3584], ["Si", 0.6239, 0.8762, 0.3554], ["Si", 0.8708, 0.6198, 0.3577], ["Si", 0.9967, 0.2459, 0.3177], ["Si", 0.2474, 0.9985, 0.3176], ["Si", 0.9961, 0.7467, 0.317], ["Si", 0.2492, 0.4977, 0.3171], ["Si", 0.4958, 0.2484, 0.3161], ["Si", 0.7499, 1.0, 0.3162], ["Si", 0.4982, 0.7482, 0.3174], ["Si", 0.7463, 0.4975, 0.3175], ["Si", 0.125, 0.125, 0.2769], ["Si", 0.375, 0.375, 0.2769], ["Si", 0.125, 0.625, 0.2769], ["Si", 0.375, 0.875, 0.2769], ["Si", 0.625, 0.125, 0.2769], ["Si", 0.875, 0.375, 0.2769], ["Si", 0.625, 0.625, 0.2769], ["Si", 0.875, 0.875, 0.2769], ["Si", 0.0, 0.0, 0.2373], ["Si", 0.25, 0.25, 0.2373], ["Si", 0.0, 0.5, 0.2373], ["Si", 0.25, 0.75, 0.2373], ["Si", 0.5, 0.0, 0.2373], ["Si", 0.75, 0.25, 0.2373], ["Si", 0.5, 0.5, 0.2373], ["Si", 0.75, 0.75, 0.2373], ["Si", 0.125, 0.375, 0.1978], ["Si", 0.375, 0.125, 0.1978], ["Si", 0.125, 0.875, 0.1978], ["Si", 0.375, 0.625, 0.1978], ["Si", 0.625, 0.375, 0.1978], ["Si", 0.875, 0.125, 0.1978], ["Si", 0.625, 0.875, 0.1978], ["Si", 0.875, 0.625, 0.1978], ["Si", 0.0, 0.25, 0.1582], ["Si", 0.25, 0.0, 0.1582], ["Si", 0.0, 0.75, 0.1582], ["Si", 0.25, 0.5, 0.1582], ["Si", 0.5, 0.25, 0.1582], ["Si", 0.75, 0.0, 0.1582], ["Si", 0.5, 0.75, 0.1582], ["Si", 0.75, 0.5, 0.1582], ["Si", 0.125, 0.125, 0.1187], ["Si", 0.375, 0.375, 0.1187], ["Si", 0.125, 0.625, 0.1187], ["Si", 0.375, 0.875, 0.1187], ["Si", 0.625, 0.125, 0.1187], ["Si", 0.875, 0.375, 0.1187], ["Si", 0.625, 0.625, 0.1187], ["Si", 0.875, 0.875, 0.1187], ["Si", 0.0048, 0.9972, 0.0781], ["Si", 0.2518, 0.2484, 0.077], ["Si", 0.0074, 0.4948, 0.0779], ["Si", 0.2513, 0.7503, 0.079], ["Si", 0.5014, 0.9993, 0.0794], ["Si", 0.7507, 0.2502, 0.0797], ["Si", 0.5013, 0.5006, 0.0781], ["Si", 0.7524, 0.748, 0.0784], ["Si", 0.1315, 0.3703, 0.0344], ["Si", 0.3815, 0.1238, 0.0381], ["Si", 0.1348, 0.8773, 0.0371], ["Si", 0.379, 0.6297, 0.0388], ["Si", 0.6262, 0.3735, 0.039], ["Si", 0.8799, 0.1271, 0.0408], ["Si", 0.6245, 0.8731, 0.0395], ["Si", 0.886, 0.6269, 0.0395], ["Si", 0.9776, 0.2622, 0.9962], ["Si", 0.2764, 0.9884, 0.9964], ["Si", 0.0334, 0.7291, 0.9983], ["Si", 0.2481, 0.5186, 0.9975], ["Si", 0.5249, 0.2277, 0.9978], ["Si", 0.7398, 0.0156, 0.0038], ["Si", 0.4804, 0.7744, 0.9977], ["Si", 0.7754, 0.4818, 0.0033], ["O", 0.4235, 0.661, 0.5289], ["O", 0.0727, 0.4192, 0.7111], ["O", 0.7599, 0.0907, 0.5939], ["O", 0.5375, 0.724, 0.9574], ["Sr", 0.9683, 0.7478, 0.7858], ["O", 0.9831, 0.4654, 0.4395], ["O", 0.459, 0.9991, 0.5788], ["O", 0.0006, 0.1794, 0.7456], ["O", 0.8569, 0.3594, 0.5129], ["O", 0.254, 0.6484, 0.8448], ["O", 0.8575, 0.0347, 0.8789], ["Ti", 0.2577, 0.9359, 0.6619], ["Sr", 0.4275, 0.9408, 0.7422], ["O", 0.2198, 0.0553, 0.9593], ["Sr", 0.9494, 0.2352, 0.4655], ["O", 0.2266, 0.2154, 0.4406], ["Sr", 0.6392, 0.4991, 0.738], ["Ti", 0.5752, 0.7196, 0.5484], ["O", 0.2474, 0.6019, 0.6955], ["Sr", 0.8901, 0.4362, 0.915], ["O", 0.4993, 0.1623, 0.5163], ["Sr", 0.9569, 0.8754, 0.6658], ["Ti", 0.3492, 0.5223, 0.5537], ["O", 0.5878, 0.4736, 0.6677], ["Sr", 0.7667, 0.7516, 0.9422], ["O", 0.4918, 0.2719, 0.9545], ["O", 0.8057, 0.3804, 0.6009], ["O", 0.232, 0.3307, 0.7627], ["O", 0.0239, 0.1284, 0.566], ["O", 0.2437, 0.2104, 0.8556], ["O", 0.2205, 0.9892, 0.7095], ["O", 0.5714, 0.676, 0.8732], ["O", 0.3402, 0.939, 0.5122], ["O", 0.8347, 0.634, 0.8825], ["O", 0.1198, 0.6188, 0.4039], ["O", 0.7971, 0.9686, 0.9631], ["O", 0.768, 0.8268, 0.828], ["Sr", 0.2181, 0.2758, 0.9239], ["Ti", 0.0857, 0.1471, 0.6151], ["Ti", 0.9628, 0.342, 0.7473], ["O", 0.3011, 0.5817, 0.6004], ["Sr", 0.4518, 0.6314, 0.8076], ["O", 0.4929, 0.341, 0.811], ["O", 0.8596, 0.8513, 0.7328], ["Sr", 0.7969, 0.2462, 0.6497], ["O", 0.8751, 0.3745, 0.9888], ["O", 0.8662, 0.8689, 0.409], ["O", 0.4107, 0.8758, 0.6659], ["O", 0.5563, 0.7371, 0.5996], ["Sr", 0.6003, 0.9572, 0.6317], ["Ti", 0.8735, 0.0421, 0.5598], ["O", 0.3704, 0.3706, 0.409], ["O", 0.9814, 0.0961, 0.6521], ["O", 0.0167, 0.0204, 0.4401], ["O", 0.108, 0.3071, 0.6206], ["Ti", 0.7183, 0.6722, 0.8478], ["Sr", 0.1538, 0.4292, 0.8296], ["Sr", 0.4525, 0.849, 0.9028], ["Sr", 0.7278, 0.3431, 0.8242], ["Sr", 0.4814, 0.745, 0.4581], ["Sr", 0.7079, 0.1532, 0.9228], ["Sr", 0.128, 0.5295, 0.6435], ["O", 0.0012, 0.2124, 0.9525], ["O", 0.7072, 0.1062, 0.8115], ["O", 0.9614, 0.6161, 0.5934], ["Sr", 0.0285, 0.9876, 0.9269], ["O", 0.2623, 0.7637, 0.4385], ["O", 0.3941, 0.495, 0.7539], ["O", 0.3798, 0.1383, 0.7737], ["O", 0.1564, 0.8245, 0.6403], ["Sr", 0.8099, 0.8715, 0.4833], ["O", 0.8066, 0.3358, 0.7276], ["O", 0.0973, 0.4445, 0.8962], ["O", 0.5197, 0.5148, 0.443], ["O", 0.1131, 0.8877, 0.8111], ["O", 0.7324, 0.5395, 0.9623], ["Sr", 0.7373, 0.5827, 0.6148], ["Sr", 0.1258, 0.6163, 0.4792], ["Sr", 0.9866, 0.4026, 0.5631], ["O", 0.3871, 0.8629, 0.8183], ["O", 0.3789, 0.8805, 0.982], ["Sr", 0.2931, 0.8214, 0.5755], ["O", 0.3494, 0.3299, 0.6626], ["Ti", 0.2188, 0.5075, 0.7377], ["O", 0.5301, 0.2929, 0.7276], ["O", 0.9498, 0.3769, 0.7985], ["O", 0.3082, 0.4873, 0.9556], ["O", 0.2316, 0.463, 0.5205], ["Sr", 0.4351, 0.6465, 0.6615], ["O", 0.7658, 0.3023, 0.434], ["O", 0.1361, 0.6204, 0.9876], ["O", 0.4552, 0.3958, 0.5553], ["O", 0.7038, 0.7232, 0.4369], ["O", 0.5701, 0.2064, 0.6435], ["O", 0.9922, 0.7731, 0.9551], ["Ti", 0.7374, 0.9868, 0.8476], ["Ti", 0.2377, 0.8173, 0.8387], ["Sr", 0.1671, 0.6379, 0.9138], ["O", 0.8894, 0.8722, 0.5606], ["Sr", 0.3953, 0.2146, 0.597], ["O", 0.6879, 0.6091, 0.5412], ["Sr", 0.7749, 0.5134, 0.4711], ["O", 0.6945, 0.5673, 0.8073], ["O", 0.2261, 0.8571, 0.89], ["Sr", 0.6884, 0.2815, 0.548], ["Ti", 0.7048, 0.8229, 0.7118], ["O", 0.6375, 0.9755, 0.7097], ["O", 0.5867, 0.7231, 0.7326], ["Ti", 0.4085, 0.3102, 0.7672], ["O", 0.7023, 0.3468, 0.8916], ["Sr", 0.2421, 0.9892, 0.4525], ["Sr", 0.4483, 0.1364, 0.8407], ["Ti", 0.4835, 0.0006, 0.5271], ["Sr", 0.7792, 0.1053, 0.7461], ["O", 0.8226, 0.0793, 0.5127], ["Sr", 0.5451, 0.4806, 0.9285], ["O", 0.6199, 0.1232, 0.4087], ["O", 0.5984, 0.8628, 0.5165], ["Ti", 0.9726, 0.7235, 0.5522], ["O", 0.7465, 0.7852, 0.6618], ["O", 0.1288, 0.7431, 0.5395], ["O", 0.6355, 0.122, 0.991], ["O", 0.1339, 0.5913, 0.7723], ["O", 0.9212, 0.6732, 0.5043], ["O", 0.4593, 0.9554, 0.4332], ["Sr", 0.3927, 0.3287, 0.4831], ["O", 0.6006, 0.001, 0.8799], ["Sr", 0.181, 0.2164, 0.6983], ["Sr", 0.1558, 0.1144, 0.7972], ["Ti", 0.5072, 0.3252, 0.6749], ["O", 0.2377, 0.0758, 0.6278]]}, "structure_after_r2scan": {"lattice_angstrom": [[10.88, 0.0, 0.0], [0.0, 10.88, 0.0], [0.0, 0.0, 34.384]], "sites_fractional": [["Si", 0.9708, 0.9787, 0.3968], ["Si", 0.2649, 0.2681, 0.3973], ["Si", 0.0147, 0.5132, 0.3966], ["Si", 0.2232, 0.7276, 0.3946], ["Si", 0.5199, 0.0208, 0.3955], ["Si", 0.7197, 0.2344, 0.3961], ["Si", 0.4793, 0.4778, 0.3987], ["Si", 0.7605, 0.7678, 0.3944], ["Si", 0.1217, 0.3718, 0.3574], ["Si", 0.3729, 0.1259, 0.3572], ["Si", 0.1188, 0.8759, 0.357], ["Si", 0.3752, 0.6243, 0.3582], ["Si", 0.6174, 0.3746, 0.3564], ["Si", 0.8684, 0.1261, 0.358], ["Si", 0.6232, 0.8782, 0.3552], ["Si", 0.8703, 0.6209, 0.3577], ["Si", 0.9975, 0.247, 0.3175], ["Si", 0.2484, 0.9994, 0.3174], ["Si", 0.9965, 0.747, 0.3169], ["Si", 0.2493, 0.4983, 0.3173], ["Si", 0.4963, 0.2493, 0.3161], ["Si", 0.7505, 0.0008, 0.316], ["Si", 0.4986, 0.749, 0.3171], ["Si", 0.7467, 0.4977, 0.3172], ["Si", 0.125, 0.125, 0.2769], ["Si", 0.375, 0.375, 0.2769], ["Si", 0.125, 0.625, 0.2769], ["Si", 0.375, 0.875, 0.2769], ["Si", 0.625, 0.125, 0.2769], ["Si", 0.875, 0.375, 0.2769], ["Si", 0.625, 0.625, 0.2769], ["Si", 0.875, 0.875, 0.2769], ["Si", 0.0, 0.0, 0.2373], ["Si", 0.25, 0.25, 0.2373], ["Si", 0.0, 0.5, 0.2373], ["Si", 0.25, 0.75, 0.2373], ["Si", 0.5, 0.0, 0.2373], ["Si", 0.75, 0.25, 0.2373], ["Si", 0.5, 0.5, 0.2373], ["Si", 0.75, 0.75, 0.2373], ["Si", 0.125, 0.375, 0.1978], ["Si", 0.375, 0.125, 0.1978], ["Si", 0.125, 0.875, 0.1978], ["Si", 0.375, 0.625, 0.1978], ["Si", 0.625, 0.375, 0.1978], ["Si", 0.875, 0.125, 0.1978], ["Si", 0.625, 0.875, 0.1978], ["Si", 0.875, 0.625, 0.1978], ["Si", 0.0, 0.25, 0.1582], ["Si", 0.25, 0.0, 0.1582], ["Si", 0.0, 0.75, 0.1582], ["Si", 0.25, 0.5, 0.1582], ["Si", 0.5, 0.25, 0.1582], ["Si", 0.75, 0.0, 0.1582], ["Si", 0.5, 0.75, 0.1582], ["Si", 0.75, 0.5, 0.1582], ["Si", 0.125, 0.125, 0.1187], ["Si", 0.375, 0.375, 0.1187], ["Si", 0.125, 0.625, 0.1187], ["Si", 0.375, 0.875, 0.1187], ["Si", 0.625, 0.125, 0.1187], ["Si", 0.875, 0.375, 0.1187], ["Si", 0.625, 0.625, 0.1187], ["Si", 0.875, 0.875, 0.1187], ["Si", 0.0032, 0.9984, 0.0783], ["Si", 0.251, 0.2487, 0.0772], ["Si", 0.0061, 0.4954, 0.078], ["Si", 0.2504, 0.7514, 0.0789], ["Si", 0.5008, 0.9997, 0.0793], ["Si", 0.7495, 0.251, 0.0797], ["Si", 0.5008, 0.501, 0.0783], ["Si", 0.7511, 0.7486, 0.0784], ["Si", 0.1287, 0.3698, 0.0347], ["Si", 0.3806, 0.1252, 0.0383], ["Si", 0.1319, 0.8786, 0.0373], ["Si", 0.379, 0.6306, 0.039], ["Si", 0.6241, 0.3736, 0.0388], ["Si", 0.877, 0.1269, 0.0408], ["Si", 0.6225, 0.8721, 0.0392], ["Si", 0.8827, 0.6266, 0.0397], ["Si", 0.9734, 0.2633, 0.9966], ["Si", 0.2748, 0.9899, 0.9971], ["Si", 0.0303, 0.7288, 0.9994], ["Si", 0.2456, 0.5196, 0.999], ["Si", 0.5237, 0.2278, 0.9975], ["Si", 0.7364, 0.0157, 0.0038], ["Si", 0.4772, 0.7757, 0.9971], ["Si", 0.7727, 0.4823, 0.0032], ["O", 0.417, 0.6686, 0.5273], ["O", 0.082, 0.4379, 0.7158], ["O", 0.7515, 0.1089, 0.5902], ["O", 0.5321, 0.7267, 0.956], ["Sr", 0.9763, 0.7511, 0.7828], ["O", 0.9798, 0.4737, 0.4406], ["O", 0.4497, 0.0085, 0.5791], ["O", 0.0237, 0.1955, 0.7497], ["O", 0.8511, 0.3648, 0.5152], ["O", 0.2635, 0.6455, 0.8498], ["O", 0.8653, 0.0435, 0.8798], ["Ti", 0.2634, 0.9604, 0.6675], ["Sr", 0.4502, 0.9614, 0.7465], ["O", 0.2194, 0.0578, 0.9597], ["Sr", 0.9494, 0.2395, 0.467], ["O", 0.2259, 0.2216, 0.4406], ["Sr", 0.6377, 0.5091, 0.7376], ["Ti", 0.5667, 0.7293, 0.547], ["O", 0.2515, 0.6189, 0.6971], ["Sr", 0.8844, 0.4431, 0.9141], ["O", 0.4869, 0.1713, 0.5176], ["Sr", 0.9508, 0.8539, 0.6513], ["Ti", 0.3448, 0.5321, 0.5535], ["O", 0.5826, 0.4931, 0.6669], ["Sr", 0.7628, 0.7528, 0.9421], ["O", 0.4884, 0.2748, 0.9544], ["O", 0.7913, 0.3928, 0.6025], ["O", 0.2471, 0.3457, 0.7649], ["O", 0.0219, 0.1519, 0.5714], ["O", 0.2596, 0.2357, 0.8574], ["O", 0.2443, 0.0158, 0.7164], ["O", 0.5841, 0.692, 0.8725], ["O", 0.3313, 0.9475, 0.513], ["O", 0.8413, 0.6416, 0.8817], ["O", 0.1196, 0.6214, 0.4049], ["O", 0.7952, 0.9683, 0.9632], ["O", 0.7782, 0.8406, 0.8267], ["Sr", 0.2142, 0.282, 0.9269], ["Ti", 0.0676, 0.1546, 0.623], ["Ti", 0.9702, 0.3545, 0.7489], ["O", 0.2995, 0.5932, 0.6], ["Sr", 0.4575, 0.63, 0.8116], ["O", 0.5133, 0.3731, 0.8082], ["O", 0.8685, 0.8459, 0.7276], ["Sr", 0.7883, 0.2567, 0.6516], ["O", 0.8712, 0.375, 0.9878], ["O", 0.8666, 0.8711, 0.4082], ["O", 0.4178, 0.9043, 0.6675], ["O", 0.543, 0.7519, 0.5979], ["Sr", 0.6008, 0.9717, 0.6298], ["Ti", 0.879, 0.0554, 0.5622], ["O", 0.3707, 0.3737, 0.4084], ["O", 0.9554, 0.081, 0.6529], ["O", 0.0165, 0.0247, 0.439], ["O", 0.0616, 0.3126, 0.6343], ["Ti", 0.7292, 0.6857, 0.8465], ["Sr", 0.1588, 0.4383, 0.8329], ["Sr", 0.4572, 0.8625, 0.8994], ["Sr", 0.7433, 0.3544, 0.8215], ["Sr", 0.4802, 0.7464, 0.4563], ["Sr", 0.7222, 0.159, 0.9236], ["Sr", 0.1426, 0.5265, 0.6465], ["O", 0.9971, 0.2115, 0.9531], ["O", 0.7375, 0.1166, 0.8087], ["O", 0.9574, 0.6324, 0.5979], ["Sr", 0.0281, 0.9861, 0.929], ["O", 0.2611, 0.7679, 0.4387], ["O", 0.4046, 0.515, 0.7529], ["O", 0.404, 0.1564, 0.7811], ["O", 0.1698, 0.8457, 0.6441], ["Sr", 0.8063, 0.8784, 0.4811], ["O", 0.814, 0.336, 0.7292], ["O", 0.0925, 0.4498, 0.8983], ["O", 0.5204, 0.5163, 0.4425], ["O", 0.1174, 0.8893, 0.8111], ["O", 0.7288, 0.5401, 0.9619], ["Sr", 0.7242, 0.5942, 0.6141], ["Sr", 0.1196, 0.6272, 0.4809], ["Sr", 0.9742, 0.409, 0.5673], ["O", 0.3888, 0.8568, 0.8195], ["O", 0.376, 0.8823, 0.9824], ["Sr", 0.2945, 0.8263, 0.5789], ["O", 0.3359, 0.3607, 0.6562], ["Ti", 0.2319, 0.5273, 0.7403], ["O", 0.5096, 0.3059, 0.7216], ["O", 0.957, 0.4039, 0.7983], ["O", 0.3051, 0.4883, 0.9569], ["O", 0.2252, 0.4698, 0.5217], ["Sr", 0.4399, 0.6751, 0.6663], ["O", 0.7681, 0.3036, 0.4341], ["O", 0.1345, 0.6215, 0.9891], ["O", 0.4513, 0.4059, 0.5556], ["O", 0.7039, 0.726, 0.4361], ["O", 0.5572, 0.2291, 0.6391], ["O", 0.9893, 0.7711, 0.9558], ["Ti", 0.7489, 0.0007, 0.8465], ["Ti", 0.2394, 0.8135, 0.8391], ["Sr", 0.1675, 0.6433, 0.916], ["O", 0.9085, 0.889, 0.5741], ["Sr", 0.3835, 0.2205, 0.5937], ["O", 0.6786, 0.6167, 0.5413], ["Sr", 0.7705, 0.5153, 0.4705], ["O", 0.7061, 0.582, 0.8058], ["O", 0.228, 0.8622, 0.8894], ["Sr", 0.6754, 0.2977, 0.5509], ["Ti", 0.7104, 0.831, 0.7085], ["O", 0.6546, 0.9883, 0.709], ["O", 0.5908, 0.7343, 0.7292], ["Ti", 0.4176, 0.3234, 0.7677], ["O", 0.6938, 0.3473, 0.8888], ["Sr", 0.2417, 0.9946, 0.4511], ["Sr", 0.4718, 0.1897, 0.8486], ["Ti", 0.4745, 0.0084, 0.5271], ["Sr", 0.8262, 0.0873, 0.745], ["O", 0.846, 0.0714, 0.5127], ["Sr", 0.5386, 0.4857, 0.9295], ["O", 0.6226, 0.1239, 0.4092], ["O", 0.5934, 0.8731, 0.5163], ["Ti", 0.9732, 0.7374, 0.5559], ["O", 0.7342, 0.7916, 0.6576], ["O", 0.1289, 0.7466, 0.543], ["O", 0.6327, 0.1213, 0.9896], ["O", 0.1564, 0.6139, 0.7761], ["O", 0.9153, 0.6939, 0.5081], ["O", 0.4606, 0.9585, 0.4335], ["Sr", 0.3867, 0.3388, 0.4825], ["O", 0.6085, 0.0196, 0.877], ["Sr", 0.1951, 0.2382, 0.7013], ["Sr", 0.1829, 0.1164, 0.7995], ["Ti", 0.4937, 0.3494, 0.6698], ["O", 0.2288, 0.1042, 0.6361]]}, "definitions": "The barrier for holes is the channel's valence edge less the insulator's, and that for electrons is the insulator's conduction edge less the channel's. By our own rule, the glass's valence edge passes over one filled level for every 20 anions, which in oxides usually puts it 0.2 to 0.7 eV under the highest, and with nitrogen can put it further. Its conduction edge passes over up to as many empty levels that are spread over fewer than ten atoms.", "run_times": ["r²SCAN and HSE06 on the channel's crystal in our DFT code (8 atoms): 26 s on 16 vCPUs (Intel Xeon).", "melt, quench and vibrations of the glass with PET-MAD, 6 runs (101 atoms): 1,499 to 1,997 s each on 4 vCPUs (AMD EPYC).", "r²SCAN relaxation of the glass in our DFT code, 6 runs (101 atoms): 167 to 757 s each on 16 vCPUs (AMD EPYC, Intel Xeon).", "levels of the glass in our DFT code, once with HSE06 and twice with dielectric-dependent PBE0, 6 runs (101 atoms): 287 to 1,269 s each on 16 vCPUs (AMD EPYC, Intel Xeon).", "melt and quench of the insulator on the channel with PET-MAD, 10 runs (219 atoms): 467 to 1,057 s each on 16 vCPUs (AMD EPYC, Intel Xeon).", "r²SCAN relaxation of the stack in our DFT code, 10 runs (219 atoms): 184 to 561 s each on 16 vCPUs (AMD EPYC, Intel Xeon)."]}